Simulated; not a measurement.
{"formula": "Au8Ga2Sn", "space_group": "C2/m", "property": "Mössbauer parameters", "of": {"nucleus": "119Sn"}, "method": {"name": "r²SCAN", "program": "dft", "known_error": "In our tests its isomer shifts missed 27 measured ones by 0.12 mm/s on average, and its splittings were typically a quarter off, and too large for tin(II)."}, "notes": ["The parameters are for atoms at rest. Velocities are for the γ ray of 23.87 keV. The splitting has the sign of eQVzz, for the excited level's tabulated quadrupole moment Q of −132 mb (Stone, IAEA, INDC(NDS)-0833, 2021).", "The isomer shift is against CaSnO₃ or SnO₂, from the density at the nucleus by a straight line that is fitted to the measured shifts of 27 sites. How well it ranks similar crystals hasn't been tested.", "Spin–orbit coupling is left out, which can move the gradients at and beside Au and Sn. In our tests it moved some heavy elements' by next to nothing, and Bi's in Bi₂Se₃ by over half."], "values": {"sites": {"Sn": {"isomer_shift_mm_per_s": 2.24, "quadrupole_splitting_mm_per_s": -1.0, "Vzz_1e21_V_per_m2": 11.6, "asymmetry": 0.53, "Vzz_axis": "at 65° to its shortest bond (to Au)"}}}, "structure": {"cell": {"a": 8.47, "b": 10.819, "c": 4.828, "beta": 110.51}, "sites": [["Au", "4g", 0, 0.2608, 0], ["Au", "4i", 0.3407, 0, 0.0586], ["Au", "8j", 0.1805, 0.1356, 0.5444], ["Ga", "4h", 0, 0.3584, 0.5], ["Sn", "2a", 0, 0, 0]], "relaxed_in": "r²SCAN", "starting_structure": "a calculated one from the Alexandria database"}, "ground_state": {"method": "r²SCAN", "program": "dft", "energy_above_hull_meV_per_atom": 56, "magnetic_order": "none"}, "notes_on_the_results": {"notes": ["By Löwdin's projections, Sn's valence shell holds 1.69 s and 2.83 p electrons, of which the p orbital along the axis of Vzz holds 0.90 electrons, and the two across it 0.96 each on average. These counts move charge from anions to cations, so they compare only between sites with like neighbours, and to about 0.03 electron. In our tests an imbalance of under 0.2 electron followed the gradient poorly. In a few test crystals an s electron was worth about +3.6 mm/s of shift, and a p electron −0.4."]}, "run_times": {"this_property": ["r²SCAN single point with electric field gradients, 2 runs (11 atoms): 30 s (490 k-points) and 51 s (924 k-points) on 16 vCPUs (Intel Xeon).", "r²SCAN single point (11 atoms, 480 k-points): 16 s on 16 vCPUs (AMD EPYC).", "Together these used 26 vCPU-minutes."]}}